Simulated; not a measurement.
{"formula": "AgAsS2", "space_group": "C2/c", "property": "band gap under pressure", "method": {"name": "r²SCAN, from cells of slightly less and more volume with the shape and atoms relaxed, at 0 K", "program": "dft", "known_error": "In our tests of r²SCAN on nine mostly stiff crystals without moments, the gap's dE/d ln V was on average 1.0 eV from the measured one and its dE/dP 7 meV per GPa, though a soft crystal's error per GPa can be many times that."}, "notes": ["The remaining notes are on the crystal's structure and ground state.", "r²SCAN puts Cu's and Ag's filled d levels too high, so such a compound's gap is typically 0.6 to 1.1 eV too narrow, and can close."], "caution": "The crystal's structure or ground state is in some doubt; see the notes after the results.", "structure": {"cell": {"a": 7.599, "b": 7.96, "c": 6.45, "beta": 122.29}, "sites": [["Ag", "4e", 0, 0.1161, 0.25], ["As", "4e", 0, 0.5932, 0.25], ["S", "8f", 0.2184, 0.4079, 0.2348]], "relaxed_in": "r²SCAN", "starting_structure": "a calculated one from the Alexandria database"}, "values": {"gap_slope_with_pressure_meV_per_GPa": -97.3, "gap_slope_with_log_volume_eV": 4.21, "least_direct_gap_slope_with_log_volume_eV": 4.95, "hydrostatic_bulk_modulus_GPa": 43.3}, "ground_state": {"method": "r²SCAN", "program": "dft", "energy_above_hull_meV_per_atom": 41, "band_gap_eV": 0.82, "magnetic_order": "none"}, "notes_on_the_results": {"notes": ["With 2% less and more volume (steps of 0.02 in ln V), and the shape and atoms relaxed, the pressure changes by +0.91 and −0.82 GPa, which is a bulk modulus of 43.3 GPa. Each 1% of volume changes a by 0.19%, b by 0.55% and c by 0.23%, and the angles too.", "The r²SCAN gap changes by −88 meV when squeezed and by +80 meV when stretched, so dE/d ln V is 4.21 eV and dE/dP is −97.3 meV per GPa.", "The least direct gap changes by −97 meV when squeezed and by +101 meV when stretched, so its dE/d ln V is 4.95 eV and its dE/dP is −114.3 meV per GPa.", "The remaining notes are on the crystal's structure and ground state.", "The crystal's relaxation began in space group P-1 with 8 atoms in the primitive cell, and ended within 0.03 Å of the higher symmetry of space group C2/c.", "The crystal lies 41 meV per atom above another structure of this formula, a measured one (COD 9008166) in space group R-3."]}, "run_times": {"this_property": ["r²SCAN relaxation in a fixed cell, 11 runs (8 atoms, 294 k-points): from 10 s (1 step) to 49 s (6 steps) on 16 vCPUs (Intel Xeon), summing to 4.5 min.", "r²SCAN single point with band energies, 3 runs (8 atoms, 150 k-points, bands at 129 k-points): 12 to 16 s each on 16 vCPUs (Intel Xeon), summing to 41 s.", "Together these used 82 vCPU-minutes."]}}